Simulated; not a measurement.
{"formula": "As2Te3", "space_group": "C2/m", "property": "point defect", "of": {"defect": "F on Te's site", "site": ["Te", "4i", 0.2787, 0, 0.336]}, "method": {"name": "DD-RSH-CAM supercell at one k-point, with the atoms relaxed from where r²SCAN+rVV10 left them after a search in PBEsol, and corrected for its size, with r²SCAN+rVV10's changes of energy in a larger supercell of 100 atoms", "program": "VASP 6.6.1, with our DFT code for the band gap and the permittivities, and pydefect 0.10.1 for the correction", "known_error": "Seventeen donors' levels were 0.19 eV from measured ones on average, but the six deeper than 0.1 eV were 0.4 off and the worst 1.7; those tests had no larger supercell and no relaxation in the hybrid."}, "notes": ["Only the nearest neighbours are listed, so longer bonds may be left out. An element's sites are numbered in the order in which the structure lists them.", "The remaining notes are on the crystal's structure and ground state.", "Without spin–orbit coupling, a narrow gap in r²SCAN+rVV10 of a compound of Sb, Te, Hg or Tl can be too wide as well as too narrow.", "With spin–orbit coupling a gap in r²SCAN+rVV10 is usually too narrow, so it needn't be nearer the real one than the gap without."], "values": {"host_band_gap_eV": 0.62, "stable_charges": [1, -1], "transition_levels": [{"charges": "+1/-1", "above_valence_band_eV": 0.45, "below_conduction_band_eV": 0.17}]}, "structure": {"cell": {"a": 14.624, "b": 4.022, "c": 9.994, "beta": 94.77}, "sites": [["As", "4i", 0.1179, 0, 0.4386], ["As", "4i", 0.295, 0, 0.8586], ["Te", "4i", 0.1284, 0, 0.9681], ["Te", "4i", 0.2787, 0, 0.336], ["Te", "4i", 0.465, 0, 0.712]], "relaxed_in": "r²SCAN+rVV10", "starting_structure": "a measured one from the Crystallography Open Database"}, "ground_state": {"method": "r²SCAN+rVV10", "program": "our DFT code", "energy_above_hull_meV_per_atom": 0, "magnetic_order": "none"}, "notes_on_the_results": {"notes": ["Charges from +1 to −1 were calculated, in a supercell of 50 atoms whose images lie 10.0 Å apart. There, at one mean-value k-point, away from Γ, VASP relaxed 27 defect structures with PBEsol, and then, with r²SCAN+rVV10, the best at each charge that the defect held. A relaxation stops, often at its first step in the second functional, once it is predicted to gain under 4 meV more in the first or 8 meV in the second, and that gain is counted. One that runs out of steps may have up to 50 meV left. The size correction (after Kumagai and Oba) uses a static permittivity of 21 to 137 by axis. Each of three sites of Te had its own search through the charges. The numbers here are for the site Te2, on which the defect costs least in r²SCAN+rVV10, to within 0.05 eV, at a charge of −1.", "VASP then relaxed the perfect cell and three of the defect's structures in DD-RSH-CAM, on the same lattice but without dispersion forces. The perfect cell's atoms moved by up to 0.03 Å, which gained 0.07 eV, and the defect's structures were given the same moves beforehand. The valence-band top is the perfect cell's highest level, moved by r²SCAN's step from its k-point to the true top. The gap of 0.62 eV is DD-RSH-CAM's by our DFT code on r²SCAN's structure, less the 0.01 eV by which relaxing narrowed it at the cell's k-point. These values leave out spin–orbit coupling, which narrows the ground state's gap by 0.14 eV. DD-RSH-CAM's share of exact exchange falls from 100% at short range to 3% at long range, which is the inverse of the crystal's electronic permittivity, and is half way between at 0.4 Å.", "With r²SCAN+rVV10, VASP also relaxed the states that are stable or nearly so in a larger supercell, of 100 atoms whose images lie 14.6 Å apart, and corrected them likewise. That changed their energies by +0.08 eV at +1, 0.00 eV at 0 and −0.09 eV at −1. DD-RSH-CAM wasn't run in that cell, and its energies at those charges are given the same changes.", "As the Fermi level rises through the gap, the defect's charge goes from +1 to −1. (+1/−1) lies 0.45 eV above the valence-band top and 0.17 eV below the conduction-band bottom. It takes more than one electron at once (negative U), and there the charge 0 lies 0.17 eV higher by a hydrogen-like estimate.", "Counting from the valence-band top, the study from r²SCAN+rVV10's energies, in HSE06's gap of 0.8 eV, has (+1/−1) at 0.51 eV. That puts (+1/−1) 0.25 eV below HSE06's conduction-band bottom.", "At a charge of +1, it has 1 As at 1.77 Å, where Te had 3 As at 2.62 to 2.93 Å, and lies 1.2 Å off the site. At a charge of −1, it has 2 As at 1.80 to 2.97 Å, where Te had 3 As at 2.62 to 2.93 Å, and lies 0.9 Å off the site, and one As atom has moved 0.9 Å away from the defect's site.", "The defect's own relaxation in DD-RSH-CAM gained 0.03 eV at +1, 0.08 eV at 0 and 0.10 eV at −1.", "The levels on the other sites are only for information, and are from r²SCAN+rVV10's energies in the first supercell, counted from HSE06's valence-band top. On Te3 it costs 0.12 eV more in mid-gap, and has (+1/−1) at 0.59 eV. On Te1 it costs 0.01 eV more in mid-gap, and has (+1/−1) at 0.62 eV."]}, "run_times": {"this_property": ["Our DFT code, r²SCAN DFPT permittivity and Born charges with their ground state (10 atoms, 120 k-points, 1,120-point k-mesh for the density and further k-points of its own for the field's response): 10 s on one H100 GPU.", "Our DFT code, RPA@r²SCAN dielectric matrix at one q-point with its ground state (10 atoms, 3 k-points, 1,222 empty bands, 150 eV screening cutoff): 33 s on 16 vCPUs (AMD EPYC).", "Our DFT code, DD-RSH-CAM single point (10 atoms, 60 k-points): 5.1 min on 16 vCPUs (AMD EPYC).", "Our DFT code, DD-RSH-CAM's screened stand-in single point with band energies (10 atoms, 60 k-points, bands at 12 k-points): 3.2 min on 16 vCPUs (AMD EPYC).", "Our DFT code, r²SCAN single point, 2 runs (10 atoms): 6 s (40 k-points) and 16 s (120 k-points) on 4 vCPUs.", "Our DFT code, r²SCAN single point with band energies, 2 runs (10 atoms, 96 k-points): 3 s (bands at 26 k-points) and 3 s (bands at 141 k-points) on one H100 GPU.", "Our DFT code, r²SCAN single point with band energies, 2 runs (10 atoms, 96 k-points): 7 s (bands at 86 k-points) and 7 s (bands at 70 k-points) on 16 vCPUs (AMD EPYC).", "Our DFT code, r²SCAN single point with band energies (10 atoms, 81 k-points, bands at 4 k-points): 10 s on 4 vCPUs (Intel Xeon 6975P-C).", "Our DFT code, HSE06 single point with band energies (10 atoms, 60 k-points, bands at 12 k-points): 4.5 min on 16 vCPUs (AMD EPYC).", "Our DFT code, r²SCAN DFPT Γ-point phonons, permittivity and Born charges with their ground state (10 atoms, 120 k-points, 1,120-point k-mesh for the density and further k-points of its own for the field's response): 12 s on one H100 GPU.", "pydefect, finite-size charge corrections, 28 runs: 2 to 4 s each on 4 vCPUs (AMD EPYC), summing to 78 s.", "Its runs, timed or not, include those on the perfect crystal, and the semilocal search for the defect's structures."]}}